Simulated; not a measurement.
{"material": "amorphous Zn₄₀In₃₄Sn₂₆ oxide", "family": "amorphous oxide semiconductors", "design": {"base": "In", "second": "Zn", "second_percent": 40, "third": "Sn", "third_percent": 26, "fourth": null, "fourth_percent": 0}, "nominal_atomic_percent": {"In": 13.99, "O": 58.85, "Sn": 10.7, "Zn": 16.46}, "method": "The learned potential PET-MAD-S 1.6 cooled 6 melts of about 100 atoms (starting temperature 3300 to 4000 K) at 73 to 88 K/ps, with its pressure corrected to DFT's, to 45% of their starting temperature, and then to 300 K in a few ps. r²SCAN+rVV10 then relaxed each glass's atoms and volume at 0 K. Springs kept the hot anions from pairing. So fast a quench leaves more disorder than a real glass has, and the composition may really crystallise or unmix. VASP then calculated the cells in r²SCAN+rVV10 at one k-point, without spin. A cell counts as relaxed if no force is over 0.15 eV/Å. A learned potential proposes how the ions follow a strain or a field, and directions in which it slides are pinned. That can leave one cell's modulus a fifth too high. The moduli are Voigt's averages, an upper bound. Neighbours are counted within 1.32 times the cation's usual distance to its three nearest anions, and their means are over the cations. The mean bond length averages each kind of bond's median. The formation energy is from the elements' crystals and molecules, whose runs had their own cutoff and k-meshes, with no correction. The electrons' responses are plain r²SCAN's. ε∞ is from our DFT code, by perturbation theory on a 3×3×3 mesh, with the cells as VASP had relaxed them. The ions' part of κ is VASP's, with Born charges from a finite field at one k-point. The spectrum is VASP's, of independent electrons on a 3×3×3 mesh, with the empty bands raised by HSE06's shift. Tauc's line is fitted where α is 30,000 to 200,000 per cm, and no gap is given where it ends well below the cells' lowest transitions. The index is at 633 nm, from our DFT code's ε∞, with that spectrum's dispersion.", "check_against_measurements": {"summary": "Against measurements on dense films and bulk glasses of oxides and oxynitrides, this method's mean error, and its root-mean-square error in a change, were: density 1% low and 5% (45 cases); Young's modulus 18% low and 21% (29 cases); index 1% high and 3% (34 cases); dielectric constant κ 3% low and 37% (76 cases); Tauc gap 13% low and 23% (31 cases, and 1 with no value). Over amorphous materials of all sorts, they were 1% high and 2% for 50 bond lengths, and 1% high and 13% for 53 coordination numbers. No formation energy or thermal conductivity was compared. Those cases had ε∞ from VASP's finite field at one k-point, so the index and κ with our DFT code's ε∞ haven't been compared with measurements.", "properties": {"density": {"bar": "met", "least_change_taken_as_resolved": "12%"}, "Young's modulus": {"bar": "missed, with an error in a change of 21% (23% among films), against a bar of 11% and 64% for predicting no change", "least_change_taken_as_resolved": "26%"}, "refractive index": {"bar": "missed, with an error in a change of 4.1% among films, against a bar of 3.5% and 19% for predicting no change", "least_change_taken_as_resolved": "7%"}, "dielectric constant κ": {"bar": "missed, with an error in a change of 37% (45% among films), against a bar of 15% and 90% for predicting no change", "least_change_taken_as_resolved": "57%"}, "mean bond length": {"bar": "missed, with an error in a change of 2.7% among films, against a bar of 2% and 22% for predicting no change", "least_change_taken_as_resolved": "4%"}, "mean coordination number": {"bar": "missed, with an error in a change of 13% (15% among films), against a bar of 10% and 69% for predicting no change", "least_change_taken_as_resolved": "17%"}}}, "density_g_per_cm3": {"mean": 6.441, "standard_error": 0.032, "cells": 6}, "youngs_modulus_gpa": {"mean": 115.253, "standard_error": 3.467, "cells": 6}, "refractive_index": {"mean": 2.16, "standard_error": 0.002, "cells": 4}, "static_dielectric_constant": {"mean": 15.51, "standard_error": 0.756, "cells": 4}, "mean_coordination": {"mean": 5.258, "standard_error": 0.045, "cells": 6}, "mean_bond_length_angstrom": {"mean": 2.084, "standard_error": 0.002, "cells": 6}, "formation_energy_ev_per_atom": {"mean": -1.709, "standard_error": 0.007, "cells": 6}, "reuss_lower_bound_on_youngs_modulus_gpa": 103.153, "neighbours": {"In": {"O": {"number": 5.845, "median_distance_angstrom": 2.171}}, "O": {"In": {"number": 1.383, "median_distance_angstrom": 2.171}, "Sn": {"number": 1.051, "median_distance_angstrom": 2.066}, "Zn": {"number": 1.239, "median_distance_angstrom": 2.002}}, "Sn": {"O": {"number": 5.738, "median_distance_angstrom": 2.066}}, "Zn": {"O": {"number": 4.444, "median_distance_angstrom": 2.002}}}, "notes_on_the_results": {"remarks": ["HSE06's highest filled and lowest empty levels at Γ, which may be a defect's, lie 2.02, 2.35, 1.63, 2.20 eV apart in the cells. It puts the six levels on each side of the gap 1.17 eV further apart, on average, than r²SCAN does.", "No Tauc gap is given, since the fitted line ends below the cells' lowest transitions.", "The cells' own indices are 2.162, 2.160, 2.154, 2.165, and those cells' mean density is 6.460 g/cm³."]}, "run_times": ["r²SCAN response to a field in our DFT code, 4 runs (97 to 102 atoms): 26 to 31 s each on one H100."]}